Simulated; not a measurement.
{"subject": "A step of wet etching: the Si–O bond of SiH–O at a corner of the cage Si₄O₆, whose other corners bear H, attacked in water by OH⁻, with 3 further water molecules", "context": "The cluster is a free molecule that stands for one site of hydrogen silsesquioxane, with no lattice to hold it. The etchant is met in TMAH, KOH and ammonia baths. Clusters and etchants are crossed systematically, so this needn't be a workable etch, and one step's rate isn't a film's etch rate.", "cluster_smiles": "O1[SiH]2O[SiH]3O[SiH]1O[SiH:1](O2)[O:2]3", "etchant_smiles": "[OH-:3]", "numbered_atoms": "1 is the centre, 2 leaves it, and 3 or an atom like it attacks. Protons on N, O, S and halogens are free to move, so the names are of the starting forms.", "total_charge": -1, "method": {"search": "A learned potential (OrbMol-v2), with a correction for the solvent that we fitted to DFT, searched at random for the complexes, intermediates and saddles, with protons passing directly or by way of the other molecules. It kept only paths on which the named etchant breaks the named bond, though a water may bind the centre too, and which leave the cluster's other bonds whole. So an attack by another of the molecules, on another bond or on a capping group may be faster. Most of that search ran on a quicker network that we taught to copy the potential, which then refined the lowest. All structures are closed shells, so no path by way of radicals, or of the solid's own electrons and holes, was searched.", "structures_and_vibrations": "B3LYP-D4 in PySCF, in a C-PCM continuum of water with SMD's radii (but at least 2 Å for metals), then converged the lowest candidates, followed each saddle downhill to both its ends by relaxations in short steps, and gave the vibrations, by differences of its forces. Its basis is def2-SVP on H to F, and def2-TZVP on heavier atoms without the main groups' f functions, with diffuse functions on N, chalcogens and halogens. Every structure, vibration and energy here is from DFT or beyond. ", "energies": "Final energies are single points by PySCF, in the def2-TZVPD basis with density fitting, in SMD's continuum of water at 25 °C, with SMD18's radii for Br and I and at least 2 Å for each metal. Elements past Kr have def2's scalar-relativistic core potentials, and there is no other relativity, no spin–orbit coupling and no counterpoise correction. The second continuum is C-PCM, with 1.2 times the van der Waals radii (1.32 Å for H, and at least 2.4 Å for metals) and no surface tensions. The values in a vacuum are on the same structures. There most ions with two or more negative charges don't bind their last electrons, which only the basis holds in. CCSD(T) is a composite estimate of its basis limit in a vacuum, with ωB97M-V's solvation energy added: Hartree–Fock in quadruple zeta, MP2's correlation extrapolated from triple and quadruple zeta (both by PySCF), and Psi4's DLPNO-CCSD(T) less its local MP2 in triple zeta, with its normal cut-offs, but for a tight one on pairs and looser ones on triples. The bases are jun-cc-pV(n+d)Z for H, B to F and Al to Cl, cc-pwCVnZ for the d block, and aug-cc-pwCVnZ less its highest diffuse shell for the heavier p block, with core potentials from Cu on. The d block's outer cores and the heavier p block's d shells are correlated, and other cores are frozen. On 14 small reactions of ours, the local approximation was 0.014 eV (0.6% of their mean size) from canonical CCSD(T) on average, and at most 0.04 eV (3%), and bound every complex a little too weakly.", "charges_and_bond_orders": "Charges, Wiberg's bond orders (both in intrinsic atomic orbitals) and frontier levels are ωB97M-V's in SMD. Atoms are numbered by their lines in that point's own structure, and angles are in degrees.", "free_energies": "A free energy adds to each method's energy the zero-point and thermal terms of a rigid rotor and harmonic oscillator, with Grimme's free-rotor entropy for soft modes, at 1 mol/L. Each state is the lowest arrangement that was found for it, with no symmetry number or entropy of conformers, so values are for one bond. Changes of conformer and of hydrogen bonds, the moves of protons away from an intermediate's centre or within the reactants' and products' complexes, and a metal's uptake of water are all taken to be fast.", "barriers_and_rates": "The barrier is the largest rise in free energy along the path, from the separate reactants, their complex, or any intermediate that is reached before that rise's top. B3LYP-D4, with estimated thermal terms, judges which minima off the path are so reached. But where such a minimum seemed deep enough to raise the barrier, and its way in lay within about 30 kJ/mol of that top, ωB97M-V at 25 °C settles it for all methods. Every method's barrier is along the path that is lowest by ωB97M-V, which needn't be its own lowest. Rates are Eyring's, with no tunnelling or recrossing. The continuum is that of pure water at 25 °C at every temperature, which is a rough stand-in for a hot or concentrated bath, and its own entropy is counted in the energy. Bringing molecules together costs a gas's entropy here, so a barrier from the separate reactants probably grows too fast with temperature, by roughly 15 kJ/mol in 100 K, and these rates give no reliable activation energy."}, "known_errors": "These calculations missed their check against measurements, in every method. On 31 measured rates of molecules in water, ωB97M-V's barriers are 13 kJ/mol (17%) off on average, which is over a hundredfold in rate. It orders 49 of 53 clearly different pairs of molecules' rates rightly, but its differences are about as far off as the measured ones are large. Against 19 etch rates of Si, Ge and their compounds, each taken as one site's barrier, it's 27 kJ/mol (30%) off, and orders only 16 of 21 clear pairs rightly, so it doesn't predict selectivities. Its 22 activation energies are 30 kJ/mol (51%) too low on average. No molecule tested an oxidation, fluoride's attack on Si, or any bond of Si or Ge but Si–O, and nothing tested HfO₂, ZrO₂, a low-k film or any III–V compound but AlN. For Si–O bonds, ωB97M-V's barriers are 13 kJ/mol (19%) too high on average for four methylsiloxanes with H₃O⁺ and OH⁻, but 30 (30%) too low against six etch rates of silica. Water's own path also runs in such a bath, so a barrier above water's doesn't mean that this etchant slows the step. In our own tests, three new searches in place of the one, with an earlier and less thorough way of following them up, moved 102 barriers by 4 kJ/mol (6%) on average, 13 of them by over 10, and by at most 26. Converging and vibrating the structures again in a triple-zeta basis on every atom moved 21 smaller cases' barriers by 1.2 kJ/mol (1.4%) on average, and by at most 4. The forces leave out the grid's response. Adding it, on a finer grid, moved 34 structures' free energies by 0.3 kJ/mol on average (0.4% of a typical barrier), and by at most 3.", "separate_reactants": {"about": "The zero of every level is the cluster alone at 1 mol/L, and the etchant together with its waters at 1 mol/L, each in the continuum.", "cluster": {"centre": "Si8", "centre's_charge": 1.65, "centre's_neighbours": [{"atoms": "Si8–O10", "group": "O(Si), which leaves", "length_ang": 1.66, "bond_order": 0.71, "charge": -1.01, "hydrogen_bonds_accepted": 0}, {"atoms": "Si8–O7", "group": "O(Si)", "length_ang": 1.66, "bond_order": 0.71, "charge": -1.01, "hydrogen_bonds_accepted": 0, "angle_from_the_leaving_atom": 105}, {"atoms": "Si8–O9", "group": "O(Si)", "length_ang": 1.66, "bond_order": 0.71, "charge": -1.01, "hydrogen_bonds_accepted": 0, "angle_from_the_leaving_atom": 105}, {"atoms": "Si8–H14", "group": "H", "length_ang": 1.455, "bond_order": 0.89, "charge": -0.14, "angle_from_the_leaving_atom": 114}], "highest_filled_eV": -12.012, "lowest_empty_eV": 0.923}, "etchant_with_its_waters": {"molecules": "OH⁻ + 3 H₂O", "highest_filled_eV": -9.85}}, "mechanism": "associative: the centre takes a new group, and the bond breaks afterwards", "lowest_path_found": [{"point": "the reactants' complex", "molecules": "Si₄H₄O₆ + OH⁻ + 3 H₂O", "free_energy_at_25_C_kJ_per_mol": {"ωB97M-V": 40.0, "PBE0-D3(BJ)": 37.3, "r²SCAN-D4": 37.8, "LC-ωPBE-D3(BJ)": 41.6, "ωB97M-V in C-PCM": 43.9}, "energy_without_thermal_terms_by_ωB97M-V_kJ_per_mol": -22.4, "centre": "Si8", "centre's_charge": 1.65, "centre's_neighbours": [{"atoms": "Si8–O10", "group": "O(Si), which leaves", "length_ang": 1.656, "bond_order": 0.72, "charge": -1.01, "hydrogen_bonds_accepted": 0}, {"atoms": "Si8–O7", "group": "O(Si)", "length_ang": 1.663, "bond_order": 0.7, "charge": -1.0, "hydrogen_bonds_accepted": 1, "angle_from_the_leaving_atom": 105}, {"atoms": "Si8–O9", "group": "O(Si)", "length_ang": 1.663, "bond_order": 0.7, "charge": -1.0, "hydrogen_bonds_accepted": 1, "angle_from_the_leaving_atom": 105}, {"atoms": "Si8–H18", "group": "H", "length_ang": 1.454, "bond_order": 0.89, "charge": -0.13, "angle_from_the_leaving_atom": 114}]}, {"point": "held point 1", "what": "No lower saddle was found for this part, in which Si8–O13 forms. In its place this is the structure relaxed with Si8–O13 held apart, from which DFT falls to the bonded side when it's let go.", "force_left_on_that_bond_eV_per_ang": 0.03, "free_energy_at_25_C_kJ_per_mol": {"ωB97M-V": 43.5, "PBE0-D3(BJ)": 44.9, "r²SCAN-D4": 40.2, "LC-ωPBE-D3(BJ)": 47.1, "ωB97M-V in C-PCM": 48.6}, "energy_without_thermal_terms_by_ωB97M-V_kJ_per_mol": -21.5, "centre": "Si8", "centre's_charge": 1.64, "centre's_neighbours": [{"atoms": "Si8–O10", "group": "O(Si), which leaves", "length_ang": 1.666, "bond_order": 0.7, "charge": -1.01, "hydrogen_bonds_accepted": 0}, {"atoms": "Si8–O7", "group": "O(Si)", "length_ang": 1.66, "bond_order": 0.7, "charge": -1.01, "hydrogen_bonds_accepted": 0, "angle_from_the_leaving_atom": 104}, {"atoms": "Si8–O9", "group": "O(Si)", "length_ang": 1.658, "bond_order": 0.71, "charge": -1.01, "hydrogen_bonds_accepted": 0, "angle_from_the_leaving_atom": 104}, {"atoms": "Si8–O13", "group": "OH₂", "length_ang": 3.369, "bond_order": 0.03, "charge": -0.86, "hydrogen_bonds_accepted": 0, "angle_from_the_leaving_atom": 179}, {"atoms": "Si8–H18", "group": "H", "length_ang": 1.453, "bond_order": 0.89, "charge": -0.13, "angle_from_the_leaving_atom": 113}]}, {"point": "intermediate 1", "what": "an adduct", "molecules": "Si₄H₆O₇ + OH⁻ + 2 H₂O", "free_energy_at_25_C_kJ_per_mol": {"ωB97M-V": 32.3, "PBE0-D3(BJ)": 29.5, "r²SCAN-D4": 20.9, "LC-ωPBE-D3(BJ)": 32.8, "ωB97M-V in C-PCM": 31.2}, "energy_without_thermal_terms_by_ωB97M-V_kJ_per_mol": -37.9, "centre": "Si8", "centre's_charge": 1.59, "centre's_neighbours": [{"atoms": "Si8–O10", "group": "O(Si), which leaves", "length_ang": 1.78, "bond_order": 0.56, "charge": -1.03, "hydrogen_bonds_accepted": 0}, {"atoms": "Si8–O7", "group": "O(Si)", "length_ang": 1.697, "bond_order": 0.65, "charge": -1.02, "hydrogen_bonds_accepted": 0, "angle_from_the_leaving_atom": 94}, {"atoms": "Si8–O9", "group": "O(Si)", "length_ang": 1.697, "bond_order": 0.65, "charge": -1.02, "hydrogen_bonds_accepted": 0, "angle_from_the_leaving_atom": 95}, {"atoms": "Si8–O13", "group": "OH₂", "length_ang": 1.899, "bond_order": 0.41, "charge": -0.73, "hydrogen_bonds_accepted": 0, "angle_from_the_leaving_atom": 175}, {"atoms": "Si8–H18", "group": "H", "length_ang": 1.469, "bond_order": 0.86, "charge": -0.19, "angle_from_the_leaving_atom": 91}]}, {"point": "saddle 1", "what": "Between the two ends of its descents, H21 moves from O12 to O14 and H23 moves from O13 to O12.", "unstable_mode_per_cm": "650i", "that_mode_mostly_changes": ["O14–H21", "O12–H21"], "free_energy_at_25_C_kJ_per_mol": {"ωB97M-V": 26.0, "PBE0-D3(BJ)": 21.6, "r²SCAN-D4": 11.7, "LC-ωPBE-D3(BJ)": 25.4, "ωB97M-V in C-PCM": 24.3}, "energy_without_thermal_terms_by_ωB97M-V_kJ_per_mol": -36.7, "note": "By ωB97M-V, with the thermal terms, it lies under a neighbouring minimum, and so is no barrier from that side.", "centre": "Si8", "centre's_charge": 1.59, "centre's_neighbours": [{"atoms": "Si8–O10", "group": "O(Si), which leaves", "length_ang": 1.786, "bond_order": 0.55, "charge": -1.04, "hydrogen_bonds_accepted": 0}, {"atoms": "Si8–O7", "group": "O(Si)", "length_ang": 1.698, "bond_order": 0.65, "charge": -1.02, "hydrogen_bonds_accepted": 0, "angle_from_the_leaving_atom": 94}, {"atoms": "Si8–O9", "group": "O(Si)", "length_ang": 1.699, "bond_order": 0.64, "charge": -1.02, "hydrogen_bonds_accepted": 0, "angle_from_the_leaving_atom": 94}, {"atoms": "Si8–O13", "group": "OH₂", "length_ang": 1.88, "bond_order": 0.42, "charge": -0.74, "hydrogen_bonds_accepted": 0, "angle_from_the_leaving_atom": 175}, {"atoms": "Si8–H18", "group": "H", "length_ang": 1.47, "bond_order": 0.85, "charge": -0.19, "angle_from_the_leaving_atom": 90}], "other_changing_bonds": [{"atoms": "O12–H21", "length_ang": 1.149, "bond_order": 0.49}, {"atoms": "O12–H23", "length_ang": 1.476, "bond_order": 0.23}, {"atoms": "O13–H23", "length_ang": 1.051, "bond_order": 0.61}, {"atoms": "O14–H21", "length_ang": 1.291, "bond_order": 0.37}]}, {"point": "intermediate 2", "what": "an adduct", "molecules": "Si₄H₅O₇⁻ + 3 H₂O", "free_energy_at_25_C_kJ_per_mol": {"ωB97M-V": -33.0, "PBE0-D3(BJ)": -27.1, "r²SCAN-D4": -31.3, "LC-ωPBE-D3(BJ)": -27.0, "ωB97M-V in C-PCM": -35.5}, "energy_without_thermal_terms_by_ωB97M-V_kJ_per_mol": -108.6, "centre": "Si8", "centre's_charge": 1.58, "centre's_neighbours": [{"atoms": "Si8–O10", "group": "O(Si), which leaves", "length_ang": 1.885, "bond_order": 0.46, "charge": -1.03, "hydrogen_bonds_accepted": 1}, {"atoms": "Si8–O7", "group": "O(Si)", "length_ang": 1.702, "bond_order": 0.65, "charge": -1.01, "hydrogen_bonds_accepted": 0, "angle_from_the_leaving_atom": 92}, {"atoms": "Si8–O9", "group": "O(Si)", "length_ang": 1.728, "bond_order": 0.6, "charge": -1.01, "hydrogen_bonds_accepted": 1, "angle_from_the_leaving_atom": 90}, {"atoms": "Si8–O12", "group": "OH", "length_ang": 1.744, "bond_order": 0.6, "charge": -0.9, "hydrogen_bonds_accepted": 1, "angle_from_the_leaving_atom": 170}, {"atoms": "Si8–H18", "group": "H", "length_ang": 1.476, "bond_order": 0.84, "charge": -0.21, "angle_from_the_leaving_atom": 84}]}, {"point": "saddle 2", "what": "Between the two ends of its descents, Si8–O10 breaks.", "unstable_mode_per_cm": "158i", "that_mode_mostly_changes": ["Si8–O10"], "free_energy_at_25_C_kJ_per_mol": {"ωB97M-V": -25.6, "PBE0-D3(BJ)": -20.0, "r²SCAN-D4": -24.9, "LC-ωPBE-D3(BJ)": -18.3, "ωB97M-V in C-PCM": -27.6}, "energy_without_thermal_terms_by_ωB97M-V_kJ_per_mol": -100.7, "centre": "Si8", "centre's_charge": 1.59, "centre's_neighbours": [{"atoms": "Si8–O10", "group": "O(Si), which leaves", "length_ang": 2.186, "bond_order": 0.28, "charge": -1.05, "hydrogen_bonds_accepted": 1}, {"atoms": "Si8–O7", "group": "O(Si)", "length_ang": 1.692, "bond_order": 0.65, "charge": -1.01, "hydrogen_bonds_accepted": 1, "angle_from_the_leaving_atom": 86}, {"atoms": "Si8–O9", "group": "O(Si)", "length_ang": 1.676, "bond_order": 0.68, "charge": -1.01, "hydrogen_bonds_accepted": 0, "angle_from_the_leaving_atom": 88}, {"atoms": "Si8–O14", "group": "OH", "length_ang": 1.702, "bond_order": 0.65, "charge": -0.9, "hydrogen_bonds_accepted": 1, "angle_from_the_leaving_atom": 169}, {"atoms": "Si8–H18", "group": "H", "length_ang": 1.461, "bond_order": 0.85, "charge": -0.19, "angle_from_the_leaving_atom": 77}]}, {"point": "the products' complex", "molecules": "Si₄H₅O₇⁻ + 3 H₂O", "free_energy_at_25_C_kJ_per_mol": {"ωB97M-V": -90.1, "PBE0-D3(BJ)": -94.6, "r²SCAN-D4": -101.8, "LC-ωPBE-D3(BJ)": -86.0, "ωB97M-V in C-PCM": -93.3}, "energy_without_thermal_terms_by_ωB97M-V_kJ_per_mol": -159.6, "centre": "Si8", "centre's_charge": 1.67, "centre's_neighbours": [{"atoms": "Si8–O10", "group": "O(Si), which leaves", "length_ang": 4.468, "bond_order": 0, "charge": -1.07, "hydrogen_bonds_accepted": 2}, {"atoms": "Si8–O7", "group": "O(Si)", "length_ang": 1.655, "bond_order": 0.71, "charge": -1.02, "hydrogen_bonds_accepted": 0}, {"atoms": "Si8–O9", "group": "O(Si)", "length_ang": 1.655, "bond_order": 0.69, "charge": -1.02, "hydrogen_bonds_accepted": 0}, {"atoms": "Si8–O13", "group": "OH", "length_ang": 1.621, "bond_order": 0.81, "charge": -0.92, "hydrogen_bonds_accepted": 1}, {"atoms": "Si8–H18", "group": "H", "length_ang": 1.464, "bond_order": 0.86, "charge": -0.19}]}], "barrier": {"at_25_C_kJ_per_mol": {"ωB97M-V": 43.5, "PBE0-D3(BJ)": 44.9, "r²SCAN-D4": 40.2, "LC-ωPBE-D3(BJ)": 47.1, "ωB97M-V in C-PCM": 48.6}, "range_over_the_methods_kJ_per_mol": 8.4, "that_range_as_percent_of_ωB97M-V's_barrier": 19, "by_ωB97M-V_it_runs": "from the separate reactants to held point 1", "its_parts_by_ωB97M-V_kJ_per_mol": {"energy_in_a_vacuum": -31.7, "the_continuum": 10.1, "zero_point_energy": 8.3, "thermal_enthalpy": -1.5, "minus_T_times_entropy": 58.2}, "the_same_rise_by_the_structures'_B3LYP-D4_kJ_per_mol": 38.8}, "rates": [{"celsius": 25, "barrier_by_ωB97M-V_kJ_per_mol": 43.5, "log10_of_the_rate_per_second_with_1_mol_per_L_of_etchant": {"ωB97M-V": 5.2, "PBE0-D3(BJ)": 4.9, "r²SCAN-D4": 5.8, "LC-ωPBE-D3(BJ)": 4.5, "ωB97M-V in C-PCM": 4.3}, "log10_of_the_dilute_rate_constant_from_the_separate_reactants_by_ωB97M-V_L_per_mol_s": 5.2}, {"celsius": 80, "barrier_by_ωB97M-V_kJ_per_mol": 54.3, "log10_of_the_rate_per_second_with_1_mol_per_L_of_etchant": {"ωB97M-V": 4.8, "PBE0-D3(BJ)": 4.6, "r²SCAN-D4": 5.3, "LC-ωPBE-D3(BJ)": 4.3, "ωB97M-V in C-PCM": 4.1}}], "net_reaction": {"about": "That bond's reaction with the neutral reagent, between separate molecules in the continuum with no explicit water, each at 1 mol/L but for water, which is pure. Against eight measured equilibria, ωB97M-V's net reactions are 28 kJ/mol (109%) too favourable for the four in which HF replaces a borate's OH, and 6 (47%) off on average for the rest.", "smiles": "O + O1[SiH]2O[SiH]3O[SiH]1O[SiH](O2)O3 >> O[SiH]1O[SiH]2O[SiH](O)O[SiH](O1)O2", "free_energy_at_25_C_kJ_per_mol": {"ωB97M-V": -52.2, "PBE0-D3(BJ)": -56.9, "r²SCAN-D4": -60.0, "LC-ωPBE-D3(BJ)": -52.0, "CCSD(T)": -54.7, "ωB97M-V in C-PCM": -52.6}, "energy_without_thermal_terms_by_ωB97M-V_kJ_per_mol": -73.0}, "other_saddles_or_held_points": {"about": "These are the structures' own B3LYP-D4 energies, with no thermal terms, above the reactants' complex. None is on the paths above.", "list": [{"between": ["intermediate 2", "a side reaction's product"], "is_a_saddle": true, "energy_kJ_per_mol": 9.8, "changing_bonds_ang": ["Si–O 2.94", "Si–O 2.83", "O–H 1.50", "O–H 1.05"]}]}, "starts_in_the_search": 9390, "doubts": ["Some of these results are doubtful; see the notes after them."], "series": ["SiR with three bridges to the cage Si₄O₆, in which what changes is the group R on the centre", "SiH–O at a corner of the cage Si₄O₆, whose other corners bear H with each etchant"], "structures_ang": {"the separate cluster": ["O 0.835 1.598 -0.453", "Si 1.429 0.643 0.768", "O 1.654 -0.845 0.067", "Si 0.364 -1.559 -0.695", "O -0.148 -0.433 -1.802", "Si -0.524 1.090 -1.259", "O -1.654 0.845 -0.068", "Si -1.269 -0.173 1.185", "O 0.147 0.434 1.801", "O -0.835 -1.598 0.452", "H 2.621 1.178 1.409", "H 0.667 -2.859 -1.274", "H -0.961 1.999 -2.308", "H -2.328 -0.318 2.174"], "the reactants' complex": ["O -0.823 -1.401 -0.410", "Si -1.251 -1.105 1.169", "O -2.890 -0.873 1.124", "Si -3.502 0.280 0.099", "O -2.900 -0.126 -1.394", "Si -1.262 -0.293 -1.569", "O -0.630 1.145 -1.025", "Si -1.041 1.664 0.500", "O -0.620 0.398 1.493", "O -2.698 1.673 0.509", "O 2.229 1.590 -1.759", "O 1.934 -2.512 -0.718", "O 2.256 0.438 2.302", "O 3.079 -0.241 -0.090", "H -0.817 -2.136 2.098", "H -4.951 0.399 0.140", "H -0.835 -0.649 -2.913", "H -0.433 2.930 0.874", "H 4.044 -0.317 -0.117", "H 0.988 -2.302 -0.666", "H 2.396 -1.639 -0.476", "H 1.290 0.454 2.205", "H 2.593 0.175 1.380", "H 1.266 1.565 -1.639", "H 2.577 0.883 -1.117"], "held point 1": ["O -0.399 -1.078 -1.592", "Si -1.428 -0.909 -0.295", "O -2.858 -0.388 -0.957", "Si -2.834 0.983 -1.893", "O -1.712 0.659 -3.073", "Si -0.182 0.229 -2.597", "O 0.313 1.448 -1.592", "Si -0.632 1.827 -0.280", "O -0.844 0.399 0.534", "O -2.129 2.141 -0.941", "O 1.046 0.197 3.237", "O 2.294 -1.451 -0.057", "O 2.413 1.160 0.996", "O 1.231 -2.127 2.182", "H -1.563 -2.116 0.505", "H -4.139 1.360 -2.415", "H 0.727 -0.033 -3.703", "H -0.136 2.925 0.531", "H 1.089 -0.764 2.848", "H 1.613 -1.539 -0.741", "H 1.835 -1.766 0.814", "H 1.948 0.937 1.835", "H 2.409 0.302 0.514", "H 1.568 0.167 4.052", "H 0.371 -2.562 2.091"], "intermediate 1": ["O -0.593 -1.163 -1.847", "Si -1.636 -1.029 -0.554", "O -2.971 -0.259 -1.169", "Si -2.674 1.232 -1.860", "O -1.632 0.893 -3.120", "Si -0.182 0.226 -2.669", "O 0.467 1.227 -1.545", "Si -0.285 1.502 -0.049", "O -0.924 0.022 0.480", "O -1.809 2.071 -0.773", "O 1.209 0.324 3.211", "O 2.283 -1.301 0.101", "O 1.386 1.059 0.737", "O 1.701 -2.040 2.456", "H -1.952 -2.321 0.044", "H -3.902 1.871 -2.325", "H 0.699 -0.034 -3.801", "H -0.217 2.698 0.800", "H 1.404 -0.679 2.956", "H 1.690 -1.728 -0.536", "H 2.018 -1.682 1.041", "H 1.334 0.906 1.743", "H 1.767 0.182 0.388", "H 1.926 0.596 3.802", "H 0.893 -2.572 2.489"], "saddle 1": ["O -0.452 -1.124 -1.957", "Si -1.488 -1.223 -0.657", "O -2.922 -0.604 -1.218", "Si -2.837 0.958 -1.803", "O -1.771 0.854 -3.085", "Si -0.240 0.361 -2.679", "O 0.278 1.362 -1.490", "Si -0.484 1.427 0.026", "O -0.917 -0.160 0.449", "O -2.084 1.829 -0.661", "O 1.295 0.368 3.293", "O 2.437 -0.923 0.084", "O 1.222 1.175 0.773", "O 1.911 -1.923 2.244", "H -1.621 -2.585 -0.151", "H -4.145 1.453 -2.223", "H 0.657 0.302 -3.827", "H -0.592 2.564 0.952", "H 0.416 0.286 3.693", "H 1.945 -1.400 -0.600", "H 2.215 -1.451 1.081", "H 1.203 1.017 1.766", "H 1.734 0.334 0.404", "H 1.534 -0.571 2.963", "H 2.704 -2.328 2.623"], "intermediate 2": ["O -2.939 0.154 0.535", "Si -1.634 -0.365 1.427", "O -1.505 -1.981 1.083", "Si -1.287 -2.328 -0.539", "O -2.672 -1.742 -1.269", "Si -2.908 -0.109 -1.109", "O -1.557 0.632 -1.654", "Si -0.028 0.490 -0.920", "O -0.326 0.377 0.778", "O -0.068 -1.391 -1.042", "O 2.324 0.346 1.836", "O 0.293 2.203 -0.847", "O 2.742 2.637 0.282", "O 2.423 -1.995 0.197", "H -1.798 -0.109 2.854", "H -1.136 -3.765 -0.759", "H -4.130 0.345 -1.765", "H 1.248 0.353 -1.649", "H 1.574 -1.851 -0.273", "H -0.368 2.728 -0.371", "H 1.866 2.535 -0.174", "H 1.358 0.349 1.685", "H 3.402 2.560 -0.423", "H 2.500 -1.212 0.785", "H 2.624 1.138 1.332"], "saddle 2": ["O -2.908 0.668 0.246", "Si -2.184 2.166 0.264", "O -1.810 2.483 -1.310", "Si -0.818 1.362 -2.076", "O -1.702 -0.066 -1.974", "Si -2.057 -0.579 -0.449", "O -0.647 -0.664 0.395", "Si 0.269 0.652 0.936", "O -0.778 1.953 1.085", "O 0.488 1.181 -1.174", "O 2.224 -2.031 2.535", "O 1.428 -2.605 -0.138", "O 2.311 -0.642 -1.884", "O 0.427 0.191 2.567", "H -3.037 3.190 0.858", "H -0.648 1.735 -3.484", "H -2.794 -1.838 -0.434", "H 1.713 0.800 0.770", "H 2.053 -2.302 1.606", "H 0.568 -2.183 0.047", "H 1.844 -1.972 -0.773", "H 1.622 -1.267 2.661", "H 1.650 0.070 -1.641", "H -0.391 -0.035 3.036", "H 3.177 -0.266 -1.668"]}, "notes_on_the_results": {"doubts": ["The highest point of the climb is held point 1, and no saddle, so the barrier is only a rough one."]}, "run_times": ["search by a learned potential (OrbMol-v2) plus a model of solvation (25 atoms): 605 s on 32 vCPUs (Intel Xeon).", "convergence of saddles, with the descents to their ends, by B3LYP-D4 in C-PCM water, in PySCF, 4 runs (25 atoms): 427 to 1,043 s each on 16 vCPUs (AMD EPYC).", "relaxation of the lowest candidates by B3LYP-D4 in C-PCM water, in PySCF, 5 runs (25 atoms): 58 to 679 s each on 16 vCPUs (AMD EPYC, Intel Xeon).", "vibrations by B3LYP-D4 in C-PCM water, in PySCF, 7 runs (25 atoms): 335 to 771 s each on 32 vCPUs (AMD EPYC, Intel Xeon).", "search by a learned potential (OrbMol-v2) plus a model of solvation, 3 runs (11 to 17 atoms): 17 to 298 s each on 16 vCPUs (AMD EPYC).", "relaxation of the lowest candidates by B3LYP-D4 in C-PCM water, in PySCF, 2 runs (14 to 17 atoms): 33 to 245 s each on 8 vCPUs (AMD EPYC).", "vibrations by B3LYP-D4 in C-PCM water, in PySCF, 2 runs (14 to 17 atoms): 195 to 273 s each on 16 vCPUs (AMD EPYC).", "relaxation of the lowest candidates by B3LYP-D4 in C-PCM water, in PySCF, 2 runs (3 to 11 atoms): 17 to 108 s each on 4 vCPUs (AMD EPYC).", "vibrations by B3LYP-D4 in C-PCM water, in PySCF, 2 runs (3 to 11 atoms): 7 to 101 s each on 4 vCPUs (AMD EPYC).", "search by a learned potential (OrbMol-v2) plus a model of solvation (3 atoms): 10 s on 4 vCPUs (AMD EPYC).", "def2-TZVPD single points in PySCF, in four functionals in SMD water, and in ωB97M-V also in C-PCM and a vacuum, 7 runs (25 atoms): 528 to 754 s each on 8 vCPUs (AMD EPYC, Intel Xeon).", "def2-TZVPD single points in PySCF, in four functionals in SMD water, and in ωB97M-V also in C-PCM and a vacuum, 4 runs (3 to 17 atoms): 18 to 500 s each on 4 vCPUs (AMD EPYC)."]}